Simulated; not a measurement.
{"formula": "SrNiReO6", "space_group": "C2", "property": "effective masses", "method": {"name": "r²SCAN+U without spin–orbit coupling or phonons, as the bare bands' conductivity masses, averaged over each edge's carriers at 300 K", "program": "The DFT code and BoltzTraP2 26.3.1"}, "notes": ["A carrier's mass is the harmonic mean over directions.", "The distance to the next band is the least at one k-point, among the states within 0.1 eV of the edge.", "A density-of-states mass is that of one band with both spins which would hold as many carriers.", "The moments are held in their order, which a real crystal may have lost at 300 K. Another order, even of nearly the same energy, can halve or double a heavy mass.", "These masses can depend strongly on the U, and with the same U two codes differed by a quarter in one of our tests. Real carriers in such a crystal may hop as small polarons, which are left out.", "Coordinates of k are in the reciprocal axes of the conventional cell.", "The remaining notes are on the crystal's structure and ground state.", "In our tests on oxides, the gap in r²SCAN with a U missed measured ones by 0.5 eV on average, and was about as often too wide as too narrow.", "r²SCAN+U can choose the wrong magnetic order, or give one to a crystal that really has none."], "caution": "Some of these results are doubtful; see the notes after them.", "structure": {"cell": {"a": 5.205, "b": 8.668, "c": 5.317, "beta": 92.24}, "sites": [["Sr", "2a", 0, 0, 0], ["Ni", "2b", 0, 0.6777, 0.5], ["Re", "2b", 0, 0.3395, 0.5], ["O", "4c", 0.1162, 0.5144, 0.696], ["O", "4c", 0.1731, 0.2141, 0.7203], ["O", "4c", 0.1975, 0.8264, 0.6847]], "relaxed_in": "r²SCAN+U (U = 2.4 eV on Ni)", "starting_structure": "a calculated one from the Alexandria database"}, "values": {"electron_mass_mₑ": 4.7, "electron_masses_by_direction_mₑ": {"at 3° from [101]": 2.8, "along b": 4.7, "at 2° from [10−1]": 14}, "electron_density_of_states_mass_mₑ": 3.1, "effective_density_of_conduction_states_at_300_K_per_cm3": 1.3e+20, "conduction_bottom_at": "zone-boundary point k = (0, 1, 0.5)", "distance_to_the_next_conduction_band_of_its_spin_eV": 1.03, "distance_to_the_conduction_bottom_of_the_other_spin_eV": 0.79, "hole_mass_mₑ": 6.3, "hole_masses_by_direction_mₑ": {"along b": 4.0, "at 5° from a": 5.5, "at 5° from the normal to the ab plane": 22}, "hole_density_of_states_mass_mₑ": 6.1, "effective_density_of_valence_states_at_300_K_per_cm3": 3.8e+20, "valence_top_at": "near k = (0.12, 0.02, 0.09)", "distance_to_the_next_valence_band_of_its_spin_eV": 0.51, "distance_to_the_valence_top_of_the_other_spin_eV": 0.33}, "ground_state": {"method": "r²SCAN+U", "program": "dft", "energy_above_hull_meV_per_atom": 87, "magnetic_order": "ferromagnetic", "kind_of_order_is_decided_in_this_method": false}, "notes_on_the_results": {"notes": ["The gap of these bands, 1.27 eV, is well under HSE06's, 2.62, but HSE06 can overstate the gaps of such compounds, so either may be the nearer.", "The remaining notes are on the crystal's structure and ground state.", "The magnetic order is undecided, since the lowest states are too close to rank with confidence.", "The gap depends on the order: in r²SCAN+U and on the same k-points, another state, with opposed spins and no net moment, has a gap that is 0.11 eV wider."], "on_the_method": {"known_error": "We have no test on magnets or on bands as narrow as its electrons' and holes', whose masses depend strongly on the functional and the U, and whose real carriers often hop as small polarons."}}, "run_times": {"this_property": ["r²SCAN+U single point with band energies, 5 runs (9 atoms, 384 k-points, spin-polarised): from 24 s (bands at 1 k-point) to 68 s (bands at 320 k-points) on 16 vCPUs (Intel Xeon), summing to 3.8 min.", "BoltzTraP2, band interpolation and Boltzmann transport (9 atoms, 4 bands, 378 irreducible k-points): 7 s on 4 vCPUs (Intel Xeon).", "Together these used 61 vCPU-minutes."]}}